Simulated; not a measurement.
{"formula": "PdP2", "space_group": "C2/c", "property": "large polarons", "method": {"name": "r²SCAN, by Fröhlich's model and Feynman's solution of it, from the band masses, the Born charges and the vibrations at Γ", "program": "dft", "known_error": "In our tests on six simple semiconductors and halides, the electrons' coupling lay within 20% of the value that follows from measurements in five (listed by Devreese, arXiv:cond-mat/0004497) and was half of it in CuCl (whose measured phonon we took from memory), and holes, edges of d or f bands and compounds of Pb, Bi or Po weren't tested."}, "notes": ["Masses are in electron masses, at the polar phonons' energy from each band edge, and α is the Fröhlich coupling. The model leaves out short-range forces, which can trap a carrier whatever its α.", "Here k is in the reciprocal vectors of the cell that is given."], "caution": "Some of these results are doubtful; see the notes after them.", "values": {"electron_frohlich_coupling": 0.043, "electron_polaron_binding_meV": 1.3, "electron_polaron_mass_m_e": 0.2, "hole_frohlich_coupling": 0.076, "hole_polaron_binding_meV": 2.4, "hole_polaron_mass_m_e": 0.73, "mean_longitudinal_polar_phonon_meV": 31}, "structure": {"cell": {"a": 6.895, "b": 5.864, "c": 5.887, "beta": 121.67}, "sites": [["Pd", "4c", 0.25, 0.25, 0], ["P", "8f", 0.1862, 0.1241, 0.334]], "relaxed_in": "r²SCAN", "starting_structure": "a calculated one from the Materials Project"}, "ground_state": {"method": "r²SCAN", "program": "dft", "energy_above_hull_meV_per_atom": 0, "magnetic_order": "none"}, "notes_on_the_results": {"notes": ["ε∞ is 18.48 and ε₀ is 19.8, and 1/ε∞ − 1/ε₀, as a mean over directions, is 0.00368. The longitudinal polar modes that screen most lie between 15 and 37 meV.", "Electrons, at a point near k = (0.53, 0, −0.68): the conductivity mass is 0.19, and α uses ⟨√m⟩² = 0.24. Summed over the polar modes, α is 0.04, and with a mean phonon of 31 meV the length √(ħ/2mω) is 22.8 Å. The polaron is bound by 1.3 meV, and its mass is 0.20. With the band's anisotropy, the coupling adds to the polaron's mass, to first order, as α = 0.05 would in a round band. By direction and band, the masses run from about 0.087 to 1.3 or more, so one mass stands for them only roughly.", "Holes, at a point near k = (0.07, 0.36, −0.06): the conductivity mass is 0.72, and α uses ⟨√m⟩² = 1.0. Summed over the polar modes, α is 0.08, and with a mean phonon of 31 meV the length √(ħ/2mω) is 10.8 Å. The polaron is bound by 2.4 meV, and its mass is 0.73. With the band's anisotropy, the coupling adds to the polaron's mass, to first order, as α = 0.10 would in a round band. By direction and band, the masses run from about 0.47 to 12 or more, so one mass stands for them only roughly.", "Each band within 0.12 eV of an edge is calculated out to 0.4 Å⁻¹ from it, and interpolated smoothly between the calculated directions. The conductivity mass is from the carriers' mean squared speed in those bands, by Boltzmann's weights. Their kT is set to two fifths of the phonons' energy, so that a parabolic band's current would be carried at that energy.", "For the coupling and the range of masses, a band is taken as a parabola in each direction, which understates α and the polaron's mass where it flattens further out. Where it doesn't reach the phonons' energy, the parabola is fitted where it comes nearest to that, and is rough. In the coupling, a split-off band counts by its Boltzmann factor at 300 K, or is left out if it's over 0.04 eV away and flat in some direction. A polaron's mass is the conductivity mass times the factor that Feynman's whole solution gives for the ellipsoid that best fits its band.", "With so narrow a calculated gap, ε∞ and a light band's mass can be far off, and the polarons' values with them.", "The remaining notes are on the crystal's structure and ground state.", "At its size, the gap in r²SCAN is typically 20 to 40% too narrow, by our tests, and can be under half the real one."]}, "run_times": {"this_property": ["r²SCAN DFPT Γ-point phonons, permittivity and Born charges with their ground state (6 atoms, 216 k-points, 1,680-point k-mesh for the field's response in a reduced basis): 3.1 min on 16 vCPUs (AMD EPYC).", "r²SCAN single point with band energies, 8 runs (6 atoms, 216 k-points): from 3 s (bands at 1 k-point) to 27 s (bands at 393 k-points) on 4 vCPUs, summing to 60 s.", "r²SCAN single point with band energies (6 atoms, 216 k-points, bands at 393 k-points): 5 s on 16 vCPUs (AMD EPYC).", "Together these used 55 vCPU-minutes."]}}